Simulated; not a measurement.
{"series": "Na adatoms on bare faces of compounds and semiconductors", "what_changes": "the substrate", "about": "These values are gathered from the members' own records, and the series may have further members that aren't given here. A pair of members is compared in the methods that have both. The methods disagree on it if two put it in opposite orders, each by more than any stated margin, and it's otherwise too close to tell if one is within that margin. Signs are counted likewise. A percentage is null where the mean size is within the margin. Agreement between methods doesn't show that they're right.", "quantities": [{"quantity": "barrier for hopping, in the easiest direction, in eV", "methods_and_checks": ["Plane-wave PAW in the DFT code. Sites and paths were searched on a learned potential that was corrected to each member's first method, and were converged in every semilocal one, while any hybrid's values are single points. A barrier for hopping is the highest saddle on the lowest route that was found from the adatom's lowest site to a copy of it, less that site's energy. On flat faces, mostly of metals, r²SCAN+rVV10's barriers have a median error of 26% against 87 measurements, which misses our mark of 20%. Only 9 of them weren't on metals."], "members": [{"member": "bare AlN(10-10)", "r²SCAN+rVV10": 0.041, "rev-vdW-DF2": 0.044, "PBEsol": 0.063}, {"member": "bare CoSi₂(111), ending in a Si–Co–Si trilayer", "r²SCAN+rVV10": 0.186, "rev-vdW-DF2": 0.151, "RPBE": 0.159}, {"member": "bare GaAs(110)", "note": "Its own record lists a doubt.", "r²SCAN+rVV10": 0.247, "rev-vdW-DF2": 0.224, "PBEsol": 0.056, "HSE06": 0.27}, {"member": "bare GaN(10-10)", "note": "Its own record lists a doubt.", "r²SCAN+rVV10": 0.117, "rev-vdW-DF2": 0.114, "PBEsol": 0.099, "HSE06": 0.163}, {"member": "bare Ge(100), with buckled dimers (p(2×2))", "note": "Its own record lists a doubt.", "r²SCAN+rVV10": 0.044, "rev-vdW-DF2": 0.042, "PBEsol": 0.091, "HSE06": 0.05}, {"member": "bare InAs(110)", "note": "Its own record lists a doubt.", "r²SCAN+rVV10": 0.317, "rev-vdW-DF2": 0.232, "PBEsol": 0.15, "HSE06": 0.355}, {"member": "bare MgO(100)", "r²SCAN+rVV10": 0.151, "rev-vdW-DF2": 0.117, "PBEsol": 0.139, "HSE06": 0.121}, {"member": "bare NiAl(110)", "r²SCAN+rVV10": 0.033, "rev-vdW-DF2": 0.045, "RPBE": 0.042}, {"member": "bare NiSi(010), in the setting Pnma, whose b is the shortest axis", "r²SCAN+rVV10": 0.213, "rev-vdW-DF2": 0.19, "RPBE": 0.171}, {"member": "bare RuAl(110)", "note": "Its own record lists a doubt.", "rev-vdW-DF2": 0.083, "RPBE": 0.075}, {"member": "bare Si(100), with buckled dimers (p(2×2))", "note": "Its own record lists a doubt."}, {"member": "bare TaC(100)", "note": "Its own record lists a doubt.", "r²SCAN+rVV10": 0.12, "rev-vdW-DF2": 0.101, "RPBE": 0.083}, {"member": "bare TiC(100)", "r²SCAN+rVV10": 0.047, "rev-vdW-DF2": 0.053, "RPBE": 0.043}, {"member": "bare TiN(100)", "note": "Its own record lists a doubt.", "r²SCAN+rVV10": 0.134, "rev-vdW-DF2": 0.093, "RPBE": 0.055}, {"member": "bare TiN(111), ending in Ti", "note": "Its own record lists a doubt.", "r²SCAN+rVV10": 0.005, "RPBE": 0.008}, {"member": "bare WC(0001), ending in W", "r²SCAN+rVV10": 0.025, "rev-vdW-DF2": 0.025, "RPBE": 0.023}, {"member": "bare ZrN(100)", "note": "Its own record lists a doubt.", "r²SCAN+rVV10": 0.091, "rev-vdW-DF2": 0.078, "RPBE": 0.032}, {"member": "bare anatase TiO₂(101)", "note": "Its own record lists a doubt.", "r²SCAN+rVV10": 0.614, "rev-vdW-DF2": 0.525, "PBEsol": 0.578, "HSE06": 0.604}, {"member": "bare cubic TaN(100), distorted", "note": "Its own record lists a doubt.", "rev-vdW-DF2": 0.131, "r²SCAN+rVV10": 0.165}, {"member": "bare monoclinic ZrO₂(-111)", "r²SCAN+rVV10": 0.507, "rev-vdW-DF2": 0.425, "PBEsol": 0.452, "HSE06": 0.41}, {"member": "bare tetragonal W₂N(001), of the β-Mo₂N type", "note": "Its own record lists a doubt.", "rev-vdW-DF2": 0.14, "r²SCAN+rVV10": 0.188, "RPBE": 0.134}, {"member": "bare wurtzite ZnO(10-10)", "note": "Its own record lists a doubt.", "r²SCAN+rVV10": 0.427, "rev-vdW-DF2": 0.394, "PBEsol": 0.41, "HSE06": 0.379}, {"member": "bare α-quartz SiO₂(0001), closed by siloxane bridges", "note": "Its own record lists a doubt.", "r²SCAN+rVV10": 0.082, "rev-vdW-DF2": 0.142}, {"member": "bare β-Mo₂N(001)", "note": "Its own record lists a doubt.", "rev-vdW-DF2": 0.127, "r²SCAN+rVV10": 0.137, "RPBE": 0.125}, {"member": "bare β-Si₃N₄(0001)", "note": "Its own record lists a doubt.", "r²SCAN+rVV10": 0.771, "rev-vdW-DF2": 0.746, "PBEsol": 0.721, "HSE06": 0.705}, {"member": "bare θ-TaN(0001), ending in Ta", "note": "Its own record lists a doubt.", "rev-vdW-DF2": 0.026, "r²SCAN+rVV10": 0.024, "RPBE": 0.023}]}, {"quantity": "barrier for hopping, in any other direction, in eV", "methods_and_checks": ["Plane-wave PAW in the DFT code. Sites and paths were searched on a learned potential that was corrected to each member's first method, and were converged in every semilocal one, while any hybrid's values are single points. A barrier for hopping is the highest saddle on the lowest route that was found from the adatom's lowest site to a copy of it, less that site's energy. On flat faces, mostly of metals, r²SCAN+rVV10's barriers have a median error of 26% against 87 measurements, which misses our mark of 20%. Only 9 of them weren't on metals."], "members": [{"member": "bare AlN(10-10)", "r²SCAN+rVV10": 0.801, "rev-vdW-DF2": 0.672, "PBEsol": 0.724, "HSE06": 0.717}, {"member": "bare GaAs(110)", "note": "Its own record lists a doubt.", "r²SCAN+rVV10": 0.632, "rev-vdW-DF2": 0.599, "PBEsol": 0.461, "HSE06": 0.634}, {"member": "bare GaN(10-10)", "note": "Its own record lists a doubt.", "r²SCAN+rVV10": 0.902, "rev-vdW-DF2": 0.829, "PBEsol": 0.83, "HSE06": 0.84}, {"member": "bare Ge(100), with buckled dimers (p(2×2))", "note": "Its own record lists a doubt.", "r²SCAN+rVV10": 0.234, "rev-vdW-DF2": 0.234, "PBEsol": 0.28, "HSE06": 0.202}, {"member": "bare InAs(110)", "note": "Its own record lists a doubt.", "r²SCAN+rVV10": 0.613, "rev-vdW-DF2": 0.565, "PBEsol": 0.584, "HSE06": 0.576}, {"member": "bare InP(110)", "r²SCAN+rVV10": 0.627, "rev-vdW-DF2": 0.581, "PBEsol": 0.591, "HSE06": 0.601}, {"member": "bare NiAl(110)", "r²SCAN+rVV10": 0.266, "rev-vdW-DF2": 0.252, "RPBE": 0.228}, {"member": "bare RuAl(110)", "note": "Its own record lists a doubt.", "rev-vdW-DF2": 0.162, "r²SCAN+rVV10": 0.13, "RPBE": 0.125}, {"member": "bare Si(100), with buckled dimers (p(2×2))", "note": "Its own record lists a doubt.", "r²SCAN+rVV10": 0.294, "rev-vdW-DF2": 0.172, "PBEsol": 0.221, "HSE06": 0.268}, {"member": "bare anatase TiO₂(101)", "note": "Its own record lists a doubt.", "r²SCAN+rVV10": 1.035, "rev-vdW-DF2": 0.928, "PBEsol": 0.972, "HSE06": 1.03}, {"member": "bare cubic TaN(100), distorted", "note": "Its own record lists a doubt.", "rev-vdW-DF2": 0.159, "r²SCAN+rVV10": 0.208}, {"member": "bare monoclinic ZrO₂(-111)", "r²SCAN+rVV10": 0.63, "rev-vdW-DF2": 0.492, "PBEsol": 0.517, "HSE06": 0.498}, {"member": "bare wurtzite ZnO(10-10)", "note": "Its own record lists a doubt.", "r²SCAN+rVV10": 0.925, "rev-vdW-DF2": 0.93, "PBEsol": 0.857, "HSE06": 1.08}], "agreement": {"margin": 0.02, "all methods": {"on_each_member's_sign": {"agree": 13, "disagree": 0}, "on_each_pair's_order": {"agree": 65, "disagree": 6, "too_close_to_tell": 7}}, "rev-vdW-DF2 against r²SCAN+rVV10": {"on_each_member's_sign": {"agree": 13, "disagree": 0}, "on_each_pair's_order": {"agree": 65, "disagree": 2, "too_close_to_tell": 11}, "mean_difference": -0.0555, "mean_absolute_difference_as_percent_of_the_mean_size": 10.9, "mean_absolute_difference_in_changes_between_members_as_percent_of_their_mean_size": 18.2}, "PBEsol against r²SCAN+rVV10": {"on_each_member's_sign": {"agree": 10, "disagree": 0}, "on_each_pair's_order": {"agree": 38, "disagree": 1, "too_close_to_tell": 6}, "mean_difference": -0.0656, "mean_absolute_difference_as_percent_of_the_mean_size": 11.2, "mean_absolute_difference_in_changes_between_members_as_percent_of_their_mean_size": 20.4}, "HSE06 against r²SCAN+rVV10": {"on_each_member's_sign": {"agree": 10, "disagree": 0}, "on_each_pair's_order": {"agree": 38, "disagree": 1, "too_close_to_tell": 6}, "mean_difference": -0.0247, "mean_absolute_difference_as_percent_of_the_mean_size": 8.4, "mean_absolute_difference_in_changes_between_members_as_percent_of_their_mean_size": 25.8}, "RPBE against r²SCAN+rVV10": {"on_each_member's_sign": {"agree": 2, "disagree": 0}, "on_each_pair's_order": {"agree": 1, "disagree": 0}, "mean_difference": -0.0215, "mean_absolute_difference_as_percent_of_the_mean_size": 10.9, "mean_absolute_difference_in_changes_between_members_as_percent_of_their_mean_size": 24.3}}}, {"quantity": "adsorption energy, in eV", "methods_and_checks": ["Plane-wave PAW in the DFT code. Sites and paths were searched on a learned potential that was corrected to each member's first method, and were converged in every semilocal one, while any hybrid's values are single points. An adsorption energy is from the clean slab and the free atom, and is negative where the atom binds. Against 26 measured adsorption energies of metal atoms, nearly all on metals, r²SCAN+rVV10's median error is 26% (0.53 eV; always guessing the measured median gives 15%), and it binds too strongly in 21. That misses our mark of 10%."], "members": [{"member": "bare AlN(10-10)", "r²SCAN+rVV10": -1.475, "rev-vdW-DF2": -1.309, "PBEsol": -1.353, "HSE06+D3(BJ)": -1.452}, {"member": "bare CoSi₂(111), ending in a Si–Co–Si trilayer", "r²SCAN+rVV10": -2.865, "rev-vdW-DF2": -2.47, "RPBE": -2.311}, {"member": "bare GaAs(110)", "note": "Its own record lists a doubt.", "r²SCAN+rVV10": -1.663, "rev-vdW-DF2": -1.41, "PBEsol": -1.485, "HSE06+D3(BJ)": -1.656}, {"member": "bare GaN(10-10)", "note": "Its own record lists a doubt.", "r²SCAN+rVV10": -1.754, "rev-vdW-DF2": -1.649, "PBEsol": -1.589, "HSE06+D3(BJ)": -1.669}, {"member": "bare Ge(100), with buckled dimers (p(2×2))", "note": "Its own record lists a doubt.", "r²SCAN+rVV10": -2.13, "rev-vdW-DF2": -1.838, "PBEsol": -2.069, "HSE06+D3(BJ)": -2.013}, {"member": "bare InAs(110)", "note": "Its own record lists a doubt.", "r²SCAN+rVV10": -1.696, "rev-vdW-DF2": -1.469, "PBEsol": -1.526, "HSE06+D3(BJ)": -1.682}, {"member": "bare InP(110)", "r²SCAN+rVV10": -1.772, "rev-vdW-DF2": -1.545, "PBEsol": -1.584, "HSE06+D3(BJ)": -1.752}, {"member": "bare MgO(100)", "r²SCAN+rVV10": -0.418, "rev-vdW-DF2": -0.358, "PBEsol": -0.348, "HSE06+D3(BJ)": -0.51}, {"member": "bare NiAl(110)", "r²SCAN+rVV10": -2.277, "rev-vdW-DF2": -2.009, "RPBE": -1.841}, {"member": "bare NiSi(010), in the setting Pnma, whose b is the shortest axis", "r²SCAN+rVV10": -2.375, "rev-vdW-DF2": -2.169, "RPBE": -1.967}, {"member": "bare RuAl(110)", "note": "Its own record lists a doubt.", "rev-vdW-DF2": -2.086, "r²SCAN+rVV10": -2.268, "RPBE": -1.86}, {"member": "bare Si(100), with buckled dimers (p(2×2))", "note": "Its own record lists a doubt.", "r²SCAN+rVV10": -2.397, "rev-vdW-DF2": -2.03, "PBEsol": -2.286, "HSE06+D3(BJ)": -2.271}, {"member": "bare TaC(100)", "note": "Its own record lists a doubt.", "r²SCAN+rVV10": -1.266, "rev-vdW-DF2": -1.248, "RPBE": -0.924}, {"member": "bare TiC(100)", "r²SCAN+rVV10": -1.704, "rev-vdW-DF2": -1.577, "RPBE": -1.271}, {"member": "bare TiN(100)", "note": "Its own record lists a doubt.", "r²SCAN+rVV10": -0.747, "rev-vdW-DF2": -0.77, "RPBE": -0.436}, {"member": "bare TiN(111), ending in Ti", "note": "Its own record lists a doubt.", "rev-vdW-DF2": -2.005, "r²SCAN+rVV10": -2.154, "RPBE": -1.845}, {"member": "bare WC(0001), ending in W", "r²SCAN+rVV10": -2.403, "rev-vdW-DF2": -2.08, "RPBE": -1.901}, {"member": "bare ZrN(100)", "note": "Its own record lists a doubt.", "r²SCAN+rVV10": -0.905, "rev-vdW-DF2": -0.852, "RPBE": -0.605}, {"member": "bare anatase TiO₂(101)", "note": "Its own record lists a doubt.", "r²SCAN+rVV10": -2.7, "rev-vdW-DF2": -2.518, "PBEsol": -2.604, "HSE06+D3(BJ)": -2.462}, {"member": "bare cubic TaN(100), distorted", "note": "Its own record lists a doubt.", "rev-vdW-DF2": -1.19, "r²SCAN+rVV10": -1.159, "RPBE": -0.853}, {"member": "bare monoclinic ZrO₂(-111)", "r²SCAN+rVV10": -1.035, "rev-vdW-DF2": -0.888, "PBEsol": -0.86, "HSE06+D3(BJ)": -0.974}, {"member": "bare tetragonal W₂N(001), of the β-Mo₂N type", "note": "Its own record lists a doubt.", "rev-vdW-DF2": -1.727, "r²SCAN+rVV10": -1.845, "RPBE": -1.411}, {"member": "bare wurtzite ZnO(10-10)", "note": "Its own record lists a doubt.", "r²SCAN+rVV10": -2.102, "rev-vdW-DF2": -2.144, "PBEsol": -2.178, "HSE06+D3(BJ)": -1.833}, {"member": "bare α-Al₂O₃(0001)", "note": "Its own record lists a doubt.", "r²SCAN+rVV10": -1.698, "rev-vdW-DF2": -1.411, "PBEsol": -1.515, "HSE06+D3(BJ)": -1.787}, {"member": "bare α-quartz SiO₂(0001), closed by siloxane bridges", "note": "Its own record lists a doubt.", "r²SCAN+rVV10": -0.182, "rev-vdW-DF2": -0.274, "PBEsol": -0.189}, {"member": "bare β-Mo₂N(001)", "note": "Its own record lists a doubt.", "rev-vdW-DF2": -1.618, "r²SCAN+rVV10": -1.633, "RPBE": -1.275}, {"member": "bare β-Si₃N₄(0001)", "note": "Its own record lists a doubt.", "r²SCAN+rVV10": -3.058, "rev-vdW-DF2": -2.761, "PBEsol": -2.767, "HSE06+D3(BJ)": -3.016}, {"member": "bare θ-TaN(0001), ending in Ta", "note": "Its own record lists a doubt.", "rev-vdW-DF2": -2.286, "r²SCAN+rVV10": -2.586, "RPBE": -2.144}], "agreement": {"margin": 0.02, "all methods": {"on_each_member's_sign": {"agree": 28, "disagree": 0}, "on_each_pair's_order": {"agree": 348, "disagree": 20, "too_close_to_tell": 10}}, "rev-vdW-DF2 against r²SCAN+rVV10": {"on_each_member's_sign": {"agree": 28, "disagree": 0}, "on_each_pair's_order": {"agree": 353, "disagree": 16, "too_close_to_tell": 9}, "mean_difference": 0.163, "mean_absolute_difference_as_percent_of_the_mean_size": 9.9, "mean_absolute_difference_in_changes_between_members_as_percent_of_their_mean_size": 18.8}, "PBEsol against r²SCAN+rVV10": {"on_each_member's_sign": {"agree": 14, "disagree": 0}, "on_each_pair's_order": {"agree": 88, "disagree": 1, "too_close_to_tell": 2}, "mean_difference": 0.123, "mean_absolute_difference_as_percent_of_the_mean_size": 7.9, "mean_absolute_difference_in_changes_between_members_as_percent_of_their_mean_size": 11.5}, "RPBE against r²SCAN+rVV10": {"on_each_member's_sign": {"agree": 14, "disagree": 0}, "on_each_pair's_order": {"agree": 86, "disagree": 1, "too_close_to_tell": 4}, "mean_difference": 0.396, "mean_absolute_difference_as_percent_of_the_mean_size": 21.2, "mean_absolute_difference_in_changes_between_members_as_percent_of_their_mean_size": 11.7}, "HSE06+D3(BJ) against r²SCAN+rVV10": {"on_each_member's_sign": {"agree": 13, "disagree": 0}, "on_each_pair's_order": {"agree": 72, "disagree": 2, "too_close_to_tell": 4}, "mean_difference": 0.0632, "mean_absolute_difference_as_percent_of_the_mean_size": 5.0, "mean_absolute_difference_in_changes_between_members_as_percent_of_their_mean_size": 15.8}}}]}